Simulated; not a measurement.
{"formula": "PaSnN", "space_group": "P4/nmm", "property": "electric field gradients and quadrupole couplings", "method": {"name": "r²SCAN", "program": "dft", "known_error": "In our tests on 74 crystals, none a known magnet or with a U, 83 quadrupole couplings lay typically 10% from the measured ones, but small ones can be far off, and in four salts with nearly degenerate d orbitals Fe's Mössbauer splittings were mostly 1.6 to 3 times too large."}, "notes": ["The gradients are for atoms at rest. Vzz is the tensor's principal value of largest size. A coupling is the size of eQVzz/h, for the isotope's tabulated quadrupole moment Q (Stone, IAEA, INDC(NDS)-0833, 2021).", "Spin–orbit coupling is left out, which can move the gradients at and beside Pa and Sn. In our tests it moved some heavy elements' by next to nothing, and Bi's in Bi₂Se₃ by over half.", "The gradients are those of the magnetic state, whose order, uneven filling of the orbitals or slight distortion can give a site a gradient or an asymmetry that the structure's symmetry forbids. Where it makes a site's atoms differ, the largest is given. An NQR line leaves out the hyperfine field of that order, which would split it.", "The remaining notes are on the crystal's structure and ground state.", "Few compounds of Pa have been made, so a missing competing phase is likelier than usual.", "A partly filled 5f shell has several states in r²SCAN, and a calculation can end in one that is up to 0.1 eV per atom above the lowest, with another gap and another ranking of the magnetic orders. In our tests, r²SCAN's volumes for metals with moments on uranium, plutonium or americium ran from 6% too small to 15% too large.", "The ground state's moments on protactinium are the spins alone, without the orbital moments that spin–orbit coupling brings. The real moments on protactinium, and their order, may be quite different, and in many such metals they vanish.", "DFT can miss strong correlation in the 5f bands of protactinium, so the real states at the Fermi level may be quite different.", "r²SCAN can give a metal moments that are too large, or that the real one lacks, and can choose the wrong order."], "caution": "Some of these results are doubtful; see the notes after them.", "structure": {"origin_choice": 2, "cell": {"a": 3.955, "c": 7.805}, "sites": [["Pa", "2c", 0.25, 0.25, 0.1476], ["Sn", "2c", 0.25, 0.25, 0.5829], ["N", "2a", 0.75, 0.25, 0]], "relaxed_in": "r²SCAN", "starting_structure": "a guess, made by putting other elements into another crystal's structure, and relaxing or resizing it with learned potentials"}, "values": {"sites": {"Pa": {"Vzz_1e21_V_per_m2": null}, "Sn": {"Vzz_1e21_V_per_m2": -18.0, "asymmetry": 0.0}, "N": {"Vzz_1e21_V_per_m2": 0.19, "asymmetry": 0.0, "Vzz_axis": "along c", "isotope": "14N", "quadrupole_coupling_size_MHz": 0.095, "highest_NQR_line_MHz": 0.071}}}, "ground_state": {"method": "r²SCAN", "program": "dft", "energy_above_hull_meV_per_atom": 3, "magnetic_order": "ferromagnetic"}, "notes_on_the_results": {"notes": ["In 10²¹ V/m², Vzz comes out as +7.51 (asymmetry 0.00) at Pa. That isn't given as a value, since the f shell may be partly filled, and this calculation can't be relied on for which of its orbitals are filled.", "By Löwdin's projections, N's p orbital along the axis of Vzz holds 1.32 electrons, and the two across it 1.31 each on average. These counts move charge from anions to cations, so they compare only between sites with like neighbours, and to about 0.03 electron. In our tests an imbalance of under 0.2 electron followed the gradient poorly.", "At Sn, a coarser mesh of k-points may change the gradient by up to a quarter, or by 0.04 × 10²¹ V/m² where it is small."]}, "run_times": {"this_property": ["r²SCAN single point with electric field gradients, 2 runs (6 atoms, spin-polarised): 28 s (1,536 k-points) and 46 s (3,150 k-points) on 16 vCPUs (Intel Xeon).", "r²SCAN single point (6 atoms, 784 k-points, spin-polarised): 73 s on 4 vCPUs (Intel Xeon).", "Together these used 25 vCPU-minutes."]}}